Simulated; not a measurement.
{"formula": "Pd2AuGa2", "space_group": "P4/mbm", "property": "electric field gradients and quadrupole couplings", "method": {"name": "r²SCAN", "program": "our DFT code", "known_error": "These runs use's own PAW data, which differ from the ground state's."}, "notes": ["The gradients are for atoms at rest. Vzz is the tensor's principal value of largest size. A coupling is the size of eQVzz/h, for the isotope's tabulated quadrupole moment Q (Stone, IAEA, INDC(NDS)-0833, 2021).", "Spin–orbit coupling is left out, which can move the gradients at and beside Au. In our tests it moved some heavy elements' by next to nothing, and Bi's in Bi₂Se₃ by over half."], "caution": "Some of these results are doubtful; see the notes after them.", "values": {"sites": {"Pd": {"Vzz_1e21_V_per_m2": -2.42, "asymmetry": 0.62, "isotope": "105Pd", "quadrupole_coupling_size_MHz": 38.7, "highest_NQR_line_MHz": 10.9}, "Au": {"Vzz_1e21_V_per_m2": 0.78, "asymmetry": 0.0, "Vzz_axis": "along c (towards a neighbouring Au)", "isotope": "197Au", "quadrupole_coupling_size_MHz": 10.3, "highest_NQR_line_MHz": 5.14}, "Ga": {"Vzz_1e21_V_per_m2": -3.41, "asymmetry": 0.46, "isotope": "69Ga", "quadrupole_coupling_size_MHz": 14.1, "highest_NQR_line_MHz": 7.28}}}, "structure": {"cell": {"a": 7.137, "c": 3.019}, "sites": [["Pd", "4g", 0.1485, 0.6485, 0], ["Au", "2b", 0, 0, 0.5], ["Ga", "4h", 0.354, 0.854, 0.5]], "relaxed_in": "r²SCAN", "starting_structure": "a calculated one from the Alexandria database"}, "ground_state": {"method": "r²SCAN", "program": "our DFT code", "energy_above_hull_meV_per_atom": 48, "magnetic_order": "none"}, "notes_on_the_results": {"notes": ["At Au, a coarser mesh of k-points changes the gradient by 19%.", "By Löwdin's projections in our DFT code, Au's d orbitals hold 9.68 electrons, and dxy + dx²−y² − (dxz + dyz)/2 − dz² is −0.10, with z along the axis of Vzz. These counts move charge from anions to cations, so they compare only between sites with like neighbours, and to about 0.03 electron. A positive imbalance makes Vzz more positive, but uneven p orbitals, which aren't counted, often outweigh it.", "The gradient at Pd is what is left of large parts that cancel. In our repeats of gradients over 0.3 × 10²¹ V/m² that passed our other checks, our DFT code's and VASP's sizes differed by over a quarter at 3 of 36 sites of Pd.", "The gradient at Au is less sure than the known error says. Those of linear gold(I) were 11 to 38% too small, and those of square-planar gold(III) up to 1.9 mm/s off, most of all where the measured one is near zero.", "At Pd and Ga, a coarser mesh of k-points may change the gradient by up to a quarter, or by 0.04 × 10²¹ V/m² where it is small."]}, "run_times": {"this_property": ["Our DFT code, r²SCAN single point with electric field gradients (10 atoms, 2,432 k-points): 63 s on 4 vCPUs (Intel Xeon).", "Our DFT code, r²SCAN single point with electric field gradients on a coarser k-mesh as a check (10 atoms, 1,200 k-points): 48 s on 4 vCPUs (Intel Xeon).", "Our DFT code, r²SCAN single point (10 atoms, 550 k-points): 27 s on 4 vCPUs (AMD EPYC).", "Together these used 9.2 vCPU-minutes."]}}